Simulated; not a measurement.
{"material": "amorphous Si₉₅Mg₅ oxide", "family": "silicate glasses and oxynitrides", "design": {"base": "Si", "second": "Mg", "second_percent": 5, "third": null, "third_percent": 0, "fourth": null, "fourth_percent": 0, "nitrogen": 0}, "nominal_atomic_percent": {"Mg": 1.69, "O": 66.1, "Si": 32.2}, "method": "One cell of this glass, which learned potentials quenched from the melt and DFT then relaxed. One cell's values scatter about the glass's. Springs kept the hot anions from pairing. So fast a quench leaves more disorder than a real glass has, and the composition may really crystallise or unmix. VASP then calculated the cells in r²SCAN+rVV10 at one k-point, without spin. A learned potential proposes how the ions follow a strain or a field, and directions in which it slides are pinned. That can leave one cell's modulus a fifth too high. The moduli are Voigt's averages, an upper bound. Neighbours are counted within 1.32 times the cation's usual distance to its three nearest anions, and their means are over the cations. The mean bond length averages each kind of bond's median. The formation energy is from the elements' crystals and molecules, with no correction. The electrons' responses are plain r²SCAN's. The spectrum is of independent electrons on a finer mesh, with the empty bands raised by HSE06's shift. Tauc's line is fitted where α is 30,000 to 200,000 per cm, and no gap is given where it ends well below the cells' lowest transitions. The index is at 633 nm, from ε∞ in a finite field, with that spectrum's dispersion.", "check_against_measurements": {"summary": "Against measurements on dense films and bulk glasses of oxides and oxynitrides, this method's mean error, and its root-mean-square error in a change, were: density 1% low and 5% (45 cases); Young's modulus 18% low and 21% (29 cases); index 1% high and 3% (34 cases); dielectric constant κ 3% low and 37% (76 cases); Tauc gap 13% low and 23% (31 cases, and 1 with no value). Over amorphous materials of all sorts, they were 1% high and 2% for 50 bond lengths, and 1% high and 13% for 53 coordination numbers. No formation energy or thermal conductivity was compared.", "properties": {"density": {"bar": "met", "least_change_taken_as_resolved": "12%"}, "Young's modulus": {"bar": "missed, with an error in a change of 21% (23% among films), against a bar of 11% and 64% for predicting no change", "least_change_taken_as_resolved": "26%"}, "refractive index": {"bar": "missed, with an error in a change of 4.1% among films, against a bar of 3.5% and 19% for predicting no change", "least_change_taken_as_resolved": "7%"}, "dielectric constant κ": {"bar": "missed, with an error in a change of 37% (45% among films), against a bar of 15% and 90% for predicting no change", "least_change_taken_as_resolved": "57%"}, "Tauc gap": {"bar": "missed, with an error in a change of 23%, against a bar of 9% and 39% for predicting no change", "least_change_taken_as_resolved": "26%"}, "mean bond length": {"bar": "missed, with an error in a change of 2.7% among films, against a bar of 2% and 22% for predicting no change", "least_change_taken_as_resolved": "4%"}, "mean coordination number": {"bar": "missed, with an error in a change of 13% (15% among films), against a bar of 10% and 69% for predicting no change", "least_change_taken_as_resolved": "17%"}}}, "atoms_in_the_cell": {"Mg": 1, "O": 67, "Si": 33}, "density_g_per_cm3": 2.342, "youngs_modulus_gpa": 83.835, "mean_coordination": 4.0, "mean_bond_length_angstrom": 1.632, "formation_energy_ev_per_atom": -2.957, "bulk_modulus_gpa": 52.618, "shear_modulus_gpa": 33.956, "failures": [], "structure_from_the_learned_potential": {"cubic_cell_side_angstrom": 11.306, "positions_angstrom": {"Mg": [[6.612, 2.505, 9.292]], "O": [[4.183, 0.204, 8.993], [0.536, 7.444, 0.792], [3.768, 1.415, 3.28], [5.819, 8.342, 1.408], [7.365, 2.612, 4.809], [6.335, 4.151, 10.174], [10.949, 5.212, 1.677], [3.66, 10.948, 0.204], [8.806, 6.141, 0.191], [9.655, 3.533, 0.149], [4.878, 3.015, 1.529], [8.258, 11.255, 3.175], [5.446, 6.833, 6.499], [10.978, 2.502, 8.243], [3.768, 4.06, 10.544], [7.193, 10.22, 8.26], [5.773, 1.411, 10.878], [11.04, 1.357, 10.532], [7.585, 8.093, 9.955], [7.679, 6.283, 5.17], [5.756, 0.493, 1.863], [5.012, 6.304, 11.248], [2.372, 8.711, 4.988], [4.324, 6.388, 2.453], [8.692, 2.07, 9.556], [9.653, 6.853, 3.516], [8.499, 4.504, 3.363], [3.951, 10.129, 2.701], [0.468, 8.012, 7.612], [1.542, 7.409, 9.77], [3.398, 8.309, 0.819], [9.489, 2.161, 3.173], [7.281, 6.628, 2.566], [5.483, 5.13, 4.417], [3.187, 6.204, 4.861], [6.57, 1.964, 7.439], [7.919, 10.425, 5.724], [8.8, 3.223, 7.017], [2.046, 5.248, 0.734], [1.747, 0.999, 8.704], [9.582, 9.564, 7.776], [10.148, 8.101, 10.314], [5.806, 11.106, 4.325], [11.018, 5.612, 10.386], [3.316, 4.052, 3.351], [2.85, 10.953, 6.578], [5.354, 8.352, 8.608], [1.403, 3.264, 10.153], [9.016, 1.009, 0.792], [9.159, 0.677, 7.403], [11.24, 8.954, 3.44], [2.226, 9.711, 8.767], [9.891, 8.364, 5.651], [8.412, 8.56, 1.103], [5.923, 10.111, 10.458], [3.108, 7.49, 7.623], [1.536, 10.979, 4.111], [4.71, 5.741, 8.769], [1.596, 10.055, 1.623], [2.391, 2.728, 1.236], [7.249, 9.003, 3.554], [0.422, 10.158, 6.264], [6.546, 4.424, 6.643], [1.712, 6.777, 2.904], [0.517, 6.885, 5.058], [10.815, 0.022, 2.421], [7.262, 2.598, 1.999]], "Si": [[7.317, 10.472, 4.233], [1.855, 10.198, 5.498], [2.385, 3.833, 0.004], [0.164, 7.179, 10.551], [4.072, 5.439, 3.725], [3.534, 2.772, 2.398], [8.408, 10.568, 7.264], [6.272, 5.696, 5.719], [7.259, 2.979, 6.435], [3.159, 9.835, 1.304], [10.757, 9.004, 6.857], [9.61, 1.994, 10.959], [9.4, 0.754, 2.379], [2.77, 11.138, 8.228], [4.858, 0.002, 10.473], [8.092, 2.964, 3.383], [1.004, 6.136, 1.612], [9.422, 2.131, 8.012], [7.224, 8.187, 2.16], [4.786, 0.138, 3.113], [5.033, 5.04, 10.21], [6.554, 9.158, 9.307], [0.648, 10.316, 2.903], [8.731, 7.721, 11.039], [4.624, 7.278, 1.144], [10.633, 7.764, 4.367], [0.711, 2.02, 9.399], [4.663, 7.076, 7.893], [1.986, 7.194, 4.475], [1.876, 8.17, 8.403], [6.014, 1.938, 1.198], [8.27, 6.044, 3.687], [10.053, 5.084, 0.299]]}}, "structure_relaxed_by_dft": {"cubic_cell_side_angstrom": 11.278, "positions_angstrom": {"Mg": [[6.585, 2.488, 9.254]], "O": [[4.19, 0.211, 8.961], [0.532, 7.424, 0.807], [3.755, 1.409, 3.281], [5.809, 8.322, 1.391], [7.336, 2.6, 4.781], [6.331, 4.131, 10.141], [10.925, 5.183, 1.686], [3.641, 10.936, 0.198], [8.782, 6.122, 0.193], [9.627, 3.512, 0.155], [4.859, 3.013, 1.533], [8.219, 11.227, 3.168], [5.451, 6.828, 6.483], [10.949, 2.509, 8.217], [3.759, 4.036, 10.51], [7.163, 10.197, 8.247], [5.755, 1.415, 10.848], [10.998, 1.338, 10.491], [7.562, 8.069, 9.936], [7.682, 6.265, 5.166], [5.742, 0.498, 1.86], [5.008, 6.277, 11.212], [2.376, 8.703, 4.981], [4.307, 6.381, 2.443], [8.656, 2.072, 9.52], [9.643, 6.84, 3.5], [8.499, 4.492, 3.357], [3.942, 10.091, 2.686], [0.462, 7.993, 7.607], [1.556, 7.392, 9.759], [3.389, 8.287, 0.788], [9.471, 2.149, 3.154], [7.266, 6.605, 2.556], [5.487, 5.123, 4.393], [3.195, 6.195, 4.861], [6.553, 1.937, 7.407], [7.902, 10.397, 5.715], [8.771, 3.22, 6.978], [2.053, 5.235, 0.745], [1.747, 0.997, 8.688], [9.554, 9.547, 7.78], [10.131, 8.084, 10.286], [5.779, 11.072, 4.327], [11.0, 5.592, 10.37], [3.302, 4.048, 3.351], [2.849, 10.946, 6.554], [5.323, 8.329, 8.607], [1.385, 3.259, 10.136], [8.963, 0.993, 0.777], [9.139, 0.68, 7.379], [11.217, 8.934, 3.438], [2.232, 9.689, 8.74], [9.859, 8.345, 5.645], [8.405, 8.546, 1.109], [5.913, 10.09, 10.452], [3.096, 7.466, 7.589], [1.526, 10.965, 4.09], [4.692, 5.716, 8.734], [1.585, 10.026, 1.602], [2.377, 2.71, 1.235], [7.227, 8.969, 3.556], [0.42, 10.137, 6.253], [6.514, 4.404, 6.624], [1.71, 6.762, 2.914], [0.524, 6.874, 5.067], [10.776, 0.014, 2.393], [7.249, 2.609, 1.98]], "Si": [[7.289, 10.439, 4.231], [1.85, 10.19, 5.479], [2.378, 3.82, 0.007], [0.174, 7.162, 10.532], [4.068, 5.431, 3.715], [3.514, 2.764, 2.402], [8.379, 10.545, 7.255], [6.267, 5.683, 5.704], [7.231, 2.963, 6.403], [3.147, 9.809, 1.286], [10.724, 8.986, 6.854], [9.57, 1.979, 10.923], [9.362, 0.741, 2.361], [2.773, 11.118, 8.202], [4.847, 0.01, 10.449], [8.078, 2.959, 3.366], [1.005, 6.116, 1.625], [9.396, 2.136, 7.981], [7.208, 8.167, 2.154], [4.769, 0.131, 3.108], [5.023, 5.017, 10.174], [6.53, 9.135, 9.296], [0.641, 10.291, 2.883], [8.716, 7.705, 11.013], [4.614, 7.258, 1.126], [10.612, 7.748, 4.366], [0.706, 2.016, 9.373], [4.649, 7.057, 7.868], [1.992, 7.183, 4.481], [1.876, 8.147, 8.386], [5.999, 1.943, 1.191], [8.263, 6.031, 3.675], [10.027, 5.063, 0.308]]}}, "run_times": ["melt and quench on the learned potential PET-MAD-S 1.6 (with VASP's single points, to correct its pressure), 5 runs (100 to 101 atoms): 4,221 to 4,540 s each on 4 vCPUs (AMD EPYC).", "r²SCAN+rVV10 relaxation in VASP, 6 runs (100 to 101 atoms): 286 to 644 s each on 16 vCPUs (AMD EPYC, Intel Xeon).", "r²SCAN response to a field in VASP, 4 runs (100 to 101 atoms): 786 to 1,847 s each on 16 vCPUs (AMD EPYC, Intel Xeon).", "r²SCAN+rVV10 force constants in VASP, 4 runs (100 to 101 atoms): 409 to 690 s each on 16 vCPUs (AMD EPYC, Intel Xeon).", "r²SCAN+rVV10 elastic constants in VASP, 6 runs (100 to 101 atoms): 591 to 1,099 s each on 16 vCPUs (AMD EPYC, Intel Xeon).", "HSE06 levels in VASP, 4 runs (100 to 101 atoms): 133 to 176 s each on 16 vCPUs (AMD EPYC, Intel Xeon).", "r²SCAN optical spectrum in VASP, 4 runs (100 to 101 atoms): 342 to 1,166 s each on 16 vCPUs (AMD EPYC, Intel Xeon).", "r²SCAN response to a field in VASP (again, by damped steps, as the Born charges had missed their sum rule), 2 runs (100 to 101 atoms): 1,650 to 3,247 s each on 16 vCPUs (AMD EPYC).", "melt and quench on the learned potential PET-MAD-S 1.6 (100 atoms): 3,268 s on 4 vCPUs (Intel Xeon)."]}